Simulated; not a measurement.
{"formula": "Ce3Pd3Bi4", "space_group": "I-43d", "property": "relaxed structure and ground state", "method": {"name": "BLYP", "program": "dft", "in_general": "The crystal is relaxed with density functional theory in a plane-wave PAW code, using BLYP, a GGA functional, with spin. DFT starts from a learned potential's guess (PET-MAD or PET-OMat) where that lies near the starting structure, and from the starting structure too where the guess goes far. A few collinear magnetic orders are tried wherever a moment survives, and the relaxation keeps the starting symmetry unless such an order lowers it. All this is at 0 K, for perfectly ordered crystals, without zero-point energy, spin–orbit coupling, a Hubbard U or long-range dispersion forces."}, "notes": ["Ce's 4f electrons are in the valence. Functionals often place such levels poorly, and we haven't tested BLYP on them."], "values": {"volume_Å3_per_atom": 27.6, "density_g_per_cm3": 9.48, "formation_energy_eV_per_atom": -0.776, "band_gap_eV": 0.0, "magnetic_order": "antiferromagnetic", "net_spin_moment_μB_per_formula_unit": 0.0, "largest_atomic_spin_moment_μB": 0.74}, "structure": {"cell": {"a": 10.336}, "sites": [["Ce", "12a", 0.375, 0, 0.25], ["Pd", "12b", 0.875, 0, 0.25], ["Bi", "16c", 0.0845, 0.0845, 0.0845]], "relaxed_in": "BLYP", "starting_structure": "a calculated one from the Materials Project", "before_relaxation": {"space_group": "I-43d", "cell": {"a": 10.017}, "sites": [["Ce", "12a", 0.375, 0, 0.25], ["Pd", "12b", 0.875, 0, 0.25], ["Bi", "16c", 0.0849, 0.0849, 0.0849]]}}, "notes_on_the_results": {"notes": ["Relaxed Ce₃Pd₃Bi₄: space group I-43d, 20 atoms in the primitive cell, 27.60 Å³ per atom, 9.48 g/cm³", "Neighbours: Ce has 4 Pd at 3.16 Å and 8 Bi (4 at 3.56 and 4 at 3.59 Å). Pd has 4 Bi at 2.89 Å and 4 Ce at 3.16 Å. Bi has 3 Pd at 2.89 Å and 6 Ce (3 at 3.56 and 3 at 3.59 Å). The shortest Bi–Bi distance is 3.84 Å.", "Formation energy: −0.776 eV per atom, from fcc Ce (space group Fm-3m), fcc Pd (space group Fm-3m, ferromagnetic in BLYP, unlike the real metal) and rhombohedral Bi (space group R-3m).", "Magnetism: undecided, since the lowest states are too close to rank with confidence. One has a net moment of 0.5 μB per formula unit, and the results here are for another, which is antiferromagnetic, with no net moment. Spins are opposed in 2/3 of the Ce–Ce pairs at 4.83 Å and in 1/3 at 5.78 Å. The spins form alternating (110) layers, 0.9 to 1.8 Å apart. The moments within atomic spheres, whose radii are about 0.4 of each atom's shortest bond and so grow with it, are Ce ±0.74 μB. A first search missed these moments, which only some starts reach. DFT often gives such a metal moments that the real one lacks, so these may not be real.", "This is the lowest state found from ten collinear starts. On the structure relaxed from parallel spins, rougher runs with fewer k-points give the states these energies in meV per Ce, by the share of Ce–Ce pairs that are opposed: this order (2/3 at 4.82 Å and 1/3 at 5.76 Å), −14.6; half at 4.82 Å and all at 5.76 Å, −14.5; 2/3 at 4.82 Å and half at 5.76 Å, −12.9; 2/3 at 4.82 Å and none at 5.76 Å, −11.0; no moments, 0. With each relaxed and with the full k-points, this state lies 11.4 meV per Ce below the state without moments. The list leaves out further states, from −10.9 up.", "Band gap (BLYP): none, or under 0.05 eV, as the valence and conduction bands touch or nearly do. They are at most 0.02 eV apart, and the search goes no further. The density of states at the Fermi level, averaged over about 0.1 eV, is 1.33 per eV per atom."]}, "run_times": {"this_calculation": ["BLYP single point, 14 runs (20 atoms): from 8 s (3×3×3 k-mesh, light settings) to 7.8 min (3×3×3 k-mesh, spin-polarised, light settings) on 4 vCPUs, summing to 28 min.", "BLYP single point, 7 runs (spin-polarised): from 1.8 min (20 atoms, 3×3×3 k-mesh, light settings) to 21 min (20 atoms, 5×5×5 k-mesh) on 16 vCPUs, summing to 56 min.", "BLYP single point, 5 runs (20 atoms, spin-polarised): from 10 min to 44 min (both of those: 6×6×6 k-mesh) on 32 vCPUs, summing to 1.8 h.", "BLYP relaxation (20 atoms, 32 k-points, 6 steps): 88 s on 4 vCPUs (AMD EPYC).", "BLYP relaxation, 8 runs (20 atoms, spin-polarised): from 2.3 min (5×5×5 k-mesh, 3 steps) to 21 min (5×5×5 k-mesh, 4 steps) on 16 vCPUs, summing to 74 min.", "BLYP relaxation (20 atoms, 5×5×5 k-mesh, spin-polarised, 4 steps): 24 min on 32 vCPUs (AMD EPYC).", "BLYP single point with band energies, with its SCF unconverged (20 atoms, 192 k-points, bands at 150 k-points, spin-polarised): 13 min on 16 vCPUs (AMD EPYC).", "BLYP single point with band energies (20 atoms, 192 k-points, bands at 150 k-points, spin-polarised): 8.4 min on 32 vCPUs (AMD EPYC).", "Together these used 115 vCPU-hours."]}}